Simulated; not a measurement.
{"formula": "AgInGaBi", "space_group": "F-43m", "property": "relaxed structure and formation energy", "method": {"name": "r²SCAN", "program": "our DFT code", "known_error": "On compounds other than oxides and halides in our tests, it missed measured formation enthalpies by 0.06 eV per atom and volumes by 1.6% on average. Its competing phases and elements may have used any of our builds. Put on one zero, their energies agreed within 0.13 meV per atom in nine of ten, but about one magnetic run in fifty ended in another state."}, "notes": ["A learned potential took the relaxation's first steps, and DFT finished it. No distortion of lower symmetry was looked for, except any that an order of spins or orbitals brings, so the crystal may be unstable against one.", "The values with spin–orbit coupling rest on a further run, with no atom moved. All the others leave it out. In our tests on six compounds, our DFT code and VASP differed by 0.01 eV per atom on average in the coupling's effect on the formation energy.", "The hull is built from a list of measured and predicted phases of these elements, in the same method. Most of those were relaxed by a learned potential and then loosely by DFT, which in a few left the potential's cell as it was.", "In our tests the cohesive energies of 22 transition metals missed by 0.4 eV per atom on average, and a compound carries its elements' errors in proportion.", "Without spin–orbit coupling, which lowers free atoms of Tl, Pb, Bi and Po, the cohesive energy is too high.", "Our list of phases has no other structure of this formula, so none was compared."], "structure": {"cell": {"a": 7.257}, "sites": [["Ag", "4a", 0, 0, 0], ["In", "4c", 0.25, 0.25, 0.25], ["Ga", "4b", 0.5, 0.5, 0.5], ["Bi", "4d", 0.75, 0.75, 0.75]], "relaxed_in": "r²SCAN", "before_relaxation": {"source": "a calculated one from the Alexandria database", "space_group": "F-43m", "cell": {"a": 7.304}, "sites": [["Ag", "4a", 0, 0, 0], ["In", "4c", 0.25, 0.25, 0.25], ["Ga", "4b", 0.5, 0.5, 0.5], ["Bi", "4d", 0.75, 0.75, 0.75]]}}, "values": {"formation_energy_eV_per_atom": 0.157, "energy_above_hull_meV_per_atom": 209, "cohesive_energy_eV_per_atom": 2.44, "band_gap_eV": 0.0, "states_at_fermi_level_per_eV_per_atom": null, "unenhanced_sommerfeld_coefficient_mJ_per_K2_per_mol_of_atoms": null, "density_g_per_cm3": 8.71, "volume_Å3_per_atom": 23.89, "magnetic_order": "none", "formation_energy_with_spin_orbit_eV_per_atom": 0.17, "band_gap_with_spin_orbit_eV": 0.0, "states_at_fermi_level_with_spin_orbit_per_eV_per_atom": null, "dimensions_of_bonding": 3, "is_polar": false, "nearest_neighbours_Å": {"Ag–Bi": 3.14, "Ag–In": 3.14, "In–Ga": 3.14}, "neighbours": {"Ag": "4 In at 3.14 Å and 4 Bi at 3.14 Å", "In": "4 Ag at 3.14 Å, 4 Ga at 3.14 Å and 6 Bi at 3.63 Å", "Ga": "4 In at 3.14 Å and 4 Bi at 3.14 Å", "Bi": "4 Ag at 3.14 Å, 4 Ga at 3.14 Å and 6 In at 3.63 Å"}, "shortest_distances_of_other_pairs_Å": {"Ag–Ga": 3.63}, "lowest_mixture_of_other_formulas": [{"formula": "Ag3In", "space_group": "Pmmn", "share_of_atoms": 0.333, "formation_energy_eV_per_atom": -0.054, "structure_is_by_analogy": true}, {"formula": "InBi", "space_group": "F-43m", "share_of_atoms": 0.333, "formation_energy_eV_per_atom": -0.087, "structure_is_from": "the Materials Project"}, {"formula": "GaBi", "space_group": "F-43m", "share_of_atoms": 0.167, "formation_energy_eV_per_atom": -0.025, "structure_is_from": "the Materials Project"}, {"formula": "Ga", "share_of_atoms": 0.167}], "energy_above_that_mixture_meV_per_atom": 209}, "notes_on_the_results": {"notes": ["The formation energy is relative to fcc Ag, tetragonal In, α-Ga and rhombohedral Bi.", "The InBi in the mixture lies 63 meV per atom below a measured form, which is in space group P4/nmm (COD 9008957).", "No moments survive from a start with parallel spins.", "Its electrons could fill whole bands, but these overlap the next by at least 0.75 eV.", "No value is given for the states at the Fermi level or the Sommerfeld coefficient, since the k-mesh may be too coarse for them."]}, "run_times": {"relaxation_and_ground_state": ["The learned potential PET-MAD, first guess at the structure, which DFT may not use (4 atoms): 15 s on 4 vCPUs (AMD EPYC).", "Our DFT code, r²SCAN single point, 3 runs (4 atoms): from 4 s (5×5×5 k-mesh, spin-polarised) to 6 s (7×7×7 k-mesh, spin-polarised, light settings) on 4 vCPUs (AMD EPYC), summing to 15 s.", "Our DFT code, r²SCAN relaxation, 3 runs (4 atoms, 4 steps): from 11 s (6×6×6 k-mesh) to 46 s (13×13×13 k-mesh) on 4 vCPUs (Intel Xeon), summing to 73 s.", "Our DFT code, r²SCAN single point with band energies (4 atoms, 8×8×8 k-mesh, bands at 96 k-points): 26 s on 4 vCPUs (Intel Xeon).", "Our DFT code, r²SCAN single point with density of states (4 atoms, 11×11×11 k-mesh): 11 s on 4 vCPUs (AMD EPYC).", "Our DFT code, r²SCAN+SOC single point with density of states (4 atoms, 11×11×11 k-mesh): 13 s on 16 vCPUs (Intel Xeon).", "Together these used 13 vCPU-minutes."]}}